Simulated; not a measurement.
{"formula": "MgCd4Se5", "space_group": "I-4", "property": "point defect", "of": {"defect": "Cd on Mg's site"}, "method": {"name": "DD-RSH-CAM supercell at one k-point, with the atoms held where r²SCAN+rVV10 left them after a search in PBEsol, and corrected for its size", "program": "VASP 6.6.1, with our DFT code for the band gap and the permittivities, and pydefect 0.10.1 for the correction"}, "notes": ["Charges from +2 to −2 were calculated, in a supercell of 50 atoms whose images lie 9.6 Å apart. There, at one mean-value k-point, away from Γ, VASP relaxed 16 defect structures with PBEsol, and then, with r²SCAN+rVV10, the best at each charge that the defect held. A relaxation stops, often at its first step in the second functional, once it is predicted to gain under 4 meV more in the first or 8 meV in the second, and that gain is counted. One that runs out of steps may have up to 50 meV left. The size correction (after Kumagai and Oba) uses a static permittivity of 9.0.", "An electron that might trap itself beside it wasn't sought. This Cd has no valence electron left to give once the defect's charge is 0, so at +2 the further holes are on the host's atoms. Only the nearest neighbours are listed, so longer bonds may be left out.", "The remaining notes are on the crystal's structure and ground state.", "The gap in r²SCAN+rVV10 is typically 20 to 30% too narrow, by our tests."], "caution": "Some of these results are doubtful; see the notes after them.", "values": {"host_band_gap_eV": 2.51, "stable_charges": [2, 0], "further_charges_may_be_stable": true, "transition_levels": [{"charges": "+2/0", "above_valence_band_eV": 0.05, "below_conduction_band_eV": 2.46}]}, "structure": {"cell": {"a": 9.589, "c": 6.065}, "sites": [["Mg", "2a", 0, 0, 0], ["Cd", "8g", 0.1003, 0.2984, 0.5008], ["Se", "2c", 0, 0.5, 0.25], ["Se", "8g", 0.0973, 0.8044, 0.757]], "relaxed_in": "r²SCAN+rVV10", "starting_structure": "a calculated one, made by putting other elements into a structure from the Materials Project or the Crystallography Open Database and relaxing it with the learned potential PET-OMat"}, "ground_state": {"method": "r²SCAN+rVV10", "program": "our DFT code", "energy_above_hull_meV_per_atom": 6, "magnetic_order": "none"}, "notes_on_the_results": {"notes": ["VASP then ran DD-RSH-CAM on two of the defect's structures and on the perfect cell, with the atoms held. Those are the states that were stable in r²SCAN or might become so, and the hybrid hasn't tested any other charge. The valence-band top is the perfect cell's highest level, moved by r²SCAN's step from its k-point to the true top, and the gap of 2.5 eV is DD-RSH-CAM's by our DFT code. DD-RSH-CAM's share of exact exchange falls from 100% at short range to 17% at long range, which is the inverse of the crystal's electronic permittivity, and is half way between at 0.4 Å.", "As the Fermi level rises through the gap, the defect's charge goes from +2 to 0. (+2/0) lies 0.05 eV above the valence-band top and 2.46 eV below the conduction-band bottom. It takes more than one electron at once, and there the charge +1 lies at most 0.05 eV higher (which is what a free hole adds to the charge of 0), so the size of any negative U isn't known. No negative state was found to be stable in the gap.", "Counting from the valence-band top, the study from r²SCAN+rVV10's energies, in HSE06's gap of 1.9 eV, has no level in the gap.", "At a charge of 0, it has 4 Se at 2.64 Å, where Mg had 4 Se at 2.56 Å. At a charge of +2, it has 4 Se at 2.53 to 2.78 Å, where Mg had 4 Se at 2.56 Å, and lies 0.7 Å off the site, and 2 Se atoms have moved 0.9 Å off their sites, and two Se have formed a bond of 2.45 Å.", "That near the valence-band top, and at so high a charge, (+2/0) may not lie in the gap at all, given the error of the correction for the cell's size."], "on_the_method": {"known_error": "This sort of defect wasn't checked systematically, but donors' levels deeper than 0.1 eV were 0.4 eV from measured ones on average, and anion vacancies' 0.2 eV."}}, "run_times": {"this_property": ["Our DFT code, r²SCAN DFPT permittivity and Born charges with their ground state (10 atoms, 96 k-points, 8×8×8 k-mesh for the density and further k-points of its own for the field's response): 1.8 min on 16 vCPUs (AMD EPYC).", "Our DFT code, RPA@r²SCAN dielectric matrix at one q-point with its ground state (10 atoms, 3 k-points, 1,163 empty bands, 150 eV screening cutoff): 73 s on 16 vCPUs (AMD EPYC).", "Our DFT code, DD-RSH-CAM single point (10 atoms, 81 k-points): 98 s on 16 vCPUs (Intel Xeon 6975P-C).", "Our DFT code, r²SCAN single point, 2 runs (10 atoms): 7 s (32 k-points) and 14 s (160 k-points) on 4 vCPUs (AMD EPYC).", "Our DFT code, r²SCAN single point with band energies, 2 runs (10 atoms, 32 k-points): 7 s (bands at 3 k-points) and 23 s (bands at 45 k-points) on 4 vCPUs (AMD EPYC).", "Our DFT code, HSE06 single point (10 atoms, 45 k-points): 44 s on 16 vCPUs (Intel Xeon).", "Our DFT code, r²SCAN single point with band energies (10 atoms, 81 k-points, bands at 4 k-points): 11 s on 4 vCPUs (AMD EPYC).", "Our DFT code, r²SCAN DFPT Γ-point phonons, permittivity and Born charges with their ground state (10 atoms, 48 k-points, 192-point k-mesh for the density and further k-points of its own for the field's response): 6.6 min on 4 vCPUs (Intel Xeon Platinum 8488C).", "pydefect, finite-size charge corrections, 14 runs: 2 s each on 4 vCPUs, summing to 28 s.", "Its runs, timed or not, include those on the perfect crystal, and the semilocal search for the defect's structures."]}}